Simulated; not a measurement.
{"formula": "NdMoO4Br", "space_group": "P-1", "property": "Bader charges", "method": {"name": "r²SCAN, with Bader's analysis of the density", "program": "our DFT code", "known_error": "In our tests on ten compounds of lanthanides with 4f in the core, our DFT code's charge on the lanthanide was 0.03 to 0.08 e higher than VASP's, and no other element's differed by more."}, "notes": ["Sites are numbered by element in the order of the structure's list, and are given only where an element's atoms differ by 0.05 e or more.", "A Bader charge is not an oxidation state: in a salt it's usually smaller, and in an alloy it also counts how the atoms share the space.", "Our own script averages the atoms' charges, and gives any maximum of the density on a bond between two like atoms of a non-metal or metalloid to those atoms.", "The remaining notes are on the crystal's structure and ground state.", "Nd is calculated as trivalent, with its 4f electrons held in the core, so their moment and levels are left out. Its PAW file is pslibrary's, regenerated with an added f projector that was set by agreement with VASP.", "The gap in r²SCAN is usually too narrow, but the 4f levels that are left out, above all Pr's and Tb's, can really lie inside a wide gap, and make the real one narrower still."], "values": {"mean_charges_e": {"Nd": 2.28, "Mo": 2.76, "O": -1.08, "Br": -0.71}, "charges_of_unlike_sites_e": {"Nd1": 2.33, "Nd2": 2.23, "O1": -1.13, "O2": -1.14, "O3": -1.14, "O4": -1.03, "O5": -1.06, "O6": -1.1, "O7": -1.03, "O8": -1.03}, "mean_basin_volumes_Å3": {"Nd": 16.9, "Mo": 11.0, "O": 16.7, "Br": 37.6}}, "structure": {"cell": {"a": 6.975, "b": 7.435, "c": 11.295, "alpha": 106.49, "beta": 106.85, "gamma": 92.25}, "sites": [["Nd", "2i", 0.1032, 0.3577, 0.2319], ["Nd", "2i", 0.1428, 0.1256, 0.731], ["Mo", "2i", 0.2343, 0.8191, 0.1341], ["Mo", "2i", 0.2745, 0.5895, 0.6314], ["O", "2i", 0.109, 0.021, 0.1794], ["O", "2i", 0.1246, 0.6628, 0.1994], ["O", "2i", 0.1635, 0.7932, 0.6972], ["O", "2i", 0.1761, 0.7326, 0.9652], ["O", "2i", 0.1815, 0.509, 0.4612], ["O", "2i", 0.19, 0.4295, 0.7025], ["O", "2i", 0.4629, 0.3683, 0.3218], ["O", "2i", 0.4957, 0.8685, 0.2066], ["Br", "2i", 0.2449, 0.0338, 0.4827], ["Br", "2i", 0.3056, 0.288, 0.0196]], "relaxed_in": "r²SCAN", "starting_structure": "a calculated one from the Materials Project"}, "ground_state": {"method": "r²SCAN", "program": "our DFT code", "energy_above_hull_meV_per_atom": 0, "magnetic_order_without_4f_moments": "none"}, "run_times": {"this_property": ["Our DFT code, r²SCAN single point with Bader charges (28 atoms, 96 k-points): 41 s on 16 vCPUs (AMD EPYC)."]}}